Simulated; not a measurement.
{"conductor": "NiSi (MnP type)", "space_group": "Pnma (62)", "shape": "a free-standing (001) film with both faces ending in Si that, as cut, lies 0.59 Å above the next layer, of Ni", "atoms_in_the_bare_cut's_repeat": "Ni8Si8", "nominal_thickness_nm_at_r²SCAN's_lattice": 1.11, "series": ["The (001) films of NiSi (MnP type) with both faces ending in Si that, as cut, lies 0.59 Å above the next layer, of Ni", "Conductors' bare films of about 1.15 nm in thickness"], "about": "The ballistic conductance counts the channels that are open along the current, with the atoms at rest. It's the most that this perfect periodic structure could pass, with ideal contacts, and isn't a resistivity: a real line conducts far less once it's longer than a mean free path, and roughness can scatter its surface's states most.", "method": "Plane-wave PAW DFT in VASP, in r²SCAN, PBEsol and RPBE, at 450 eV, with the datasets Si and Ni, about 15 Å of vacuum and no dipole correction. The structure is r²SCAN's, and in PBEsol and RPBE it's scaled evenly to that method's own bulk volume, without being relaxed again. The self-consistent run, which gives the work function, has a Gaussian smearing of 0.06 eV, and k-points that span 60 Å or more. In its fixed potential we took the bands and their slopes at 894 k-points in r²SCAN, on a mesh that is 3 times as fine near the Fermi level. Our own script then continued each level linearly across its cell of that mesh, found the chemical potential at 300 K, and averaged the number of open channels over the electrons' energies. The bulk's values are calculated likewise, along the same direction. The nominal thickness is that of a layer that holds the conductor's atoms at the bulk's mean volume for an atom. The excess energy is at 0 K, over as much of the bulk crystal as its atoms make. 1 fΩ m² is 10⁻¹⁵ Ω m², and one quantum is 77.5 µS.", "structure_found_by": "It's a flat cut through the crystal. It keeps r²SCAN's bulk lattice along its plane, in the shortest repeat. PBEsol relaxed all its atoms, both as cut and from a shaken start with no symmetry. The shaken one ended no lower, to within 6 meV, so r²SCAN then relaxed the other. Longer repeats and other packings weren't searched, so it needn't be the lowest form, and a real film might reconstruct or break up. r²SCAN's relaxation has 0.1 eV of smearing, and k-points that span 40 Å or more. With those it also tried a start with parallel moments and one with mixed signs. No moment of 0.1 μB stayed that lowers the cell by 3 meV, so the final runs start with no spin.", "tests": "Our sums gave free electrons' exact conductance within 1% in one, two and three dimensions, but they can miscount at a node or a small gap, usually upwards, unless the mesh there is very fine. Several metals' bulk conductances are within about 1% of those that a second code, our DFT code, gave by another method, and CoSi's and CuAl2's within 3%. A finer mesh moved most tested bulks' by at most about 1%. In seven films, of Cu, Ru, Mo, NiAl, MoP, CoSi and NbAs, a cutoff of 600 eV, 5 Å more vacuum, denser k-points or a finer mesh for the bands moved r²SCAN's conductance by at most 1.1%, its excess energy by 0.4% and its work function by 0.03 eV (0.7%). ", "lab_check": "The conductance hasn't been checked against measurements. The work functions missed our check, on 24 clean faces of ten elements, in films of 1.5 nm or more, against Derry, Kern and Worth's recommended values (as arXiv:1902.07811 quotes them). On average r²SCAN's were 0.28 eV (5.9%) off, PBEsol's 0.20 eV (4.2%) and RPBE's 0.41 eV (8.7%), mostly too low, where our mark was 5%. Their changes between faces were 38 to 43% off, against a mark of 35%, though about 89% had the right sign.", "results": {"r²SCAN": {"ballistic_conductance_along": {"[010]": {"in_quanta_of_2e2_over_h_per_nm_of_width": 7.7, "per_area_of_the_cross_section_per_fOhm_m2": 0.535, "the_bulk's_per_fOhm_m2": 0.566, "over_the_bulk's": 0.945, "quanta_with_the_chemical_potential_shifted_by_eV": {"-0.2": 6.83, "-0.1": 6.5, "+0.1": 7.5, "+0.2": 7.91}, "conductivity_over_the_bulk's_if_all_states_had_one_lifetime": 0.712}, "[100]": {"in_quanta_of_2e2_over_h_per_nm_of_width": 6.36, "per_area_of_the_cross_section_per_fOhm_m2": 0.443, "the_bulk's_per_fOhm_m2": 0.647, "over_the_bulk's": 0.684, "quanta_with_the_chemical_potential_shifted_by_eV": {"-0.2": 6.51, "-0.1": 6.2, "+0.1": 6.72, "+0.2": 7.11}, "conductivity_over_the_bulk's_if_all_states_had_one_lifetime": 0.441}}, "density_of_states_at_the_chemical_potential_per_eV_and_atom_of_the_conductor": 0.377, "the_bulk's_density_of_states": 0.248, "work_function_eV": 4.51, "excess_energy_eV_per_atom": 0.273, "excess_energy_per_nominal_surface_J_m2": 2.05}, "PBEsol": {"lengths_scaled_by": 0.9976, "ballistic_conductance_along": {"[010]": {"in_quanta_of_2e2_over_h_per_nm_of_width": 7.88, "per_area_of_the_cross_section_per_fOhm_m2": 0.549, "the_bulk's_per_fOhm_m2": 0.577, "over_the_bulk's": 0.951, "quanta_with_the_chemical_potential_shifted_by_eV": {"-0.2": 7.1, "-0.1": 6.78, "+0.1": 7.61, "+0.2": 8.19}, "conductivity_over_the_bulk's_if_all_states_had_one_lifetime": 0.719}, "[100]": {"in_quanta_of_2e2_over_h_per_nm_of_width": 6.24, "per_area_of_the_cross_section_per_fOhm_m2": 0.435, "the_bulk's_per_fOhm_m2": 0.654, "over_the_bulk's": 0.665, "quanta_with_the_chemical_potential_shifted_by_eV": {"-0.2": 6.63, "-0.1": 6.2, "+0.1": 6.8, "+0.2": 7.36}, "conductivity_over_the_bulk's_if_all_states_had_one_lifetime": 0.43}}, "density_of_states_at_the_chemical_potential_per_eV_and_atom_of_the_conductor": 0.378, "the_bulk's_density_of_states": 0.258, "work_function_eV": 4.51, "excess_energy_eV_per_atom": 0.285, "excess_energy_per_nominal_surface_J_m2": 2.15}, "RPBE": {"lengths_scaled_by": 1.0158, "ballistic_conductance_along": {"[010]": {"in_quanta_of_2e2_over_h_per_nm_of_width": 7.88, "per_area_of_the_cross_section_per_fOhm_m2": 0.54, "the_bulk's_per_fOhm_m2": 0.563, "over_the_bulk's": 0.958, "quanta_with_the_chemical_potential_shifted_by_eV": {"-0.2": 7.67, "-0.1": 7.3, "+0.1": 7.62, "+0.2": 8.29}, "conductivity_over_the_bulk's_if_all_states_had_one_lifetime": 0.711}, "[100]": {"in_quanta_of_2e2_over_h_per_nm_of_width": 5.96, "per_area_of_the_cross_section_per_fOhm_m2": 0.408, "the_bulk's_per_fOhm_m2": 0.637, "over_the_bulk's": 0.64, "quanta_with_the_chemical_potential_shifted_by_eV": {"-0.2": 7.02, "-0.1": 6.22, "+0.1": 6.56, "+0.2": 7.4}, "conductivity_over_the_bulk's_if_all_states_had_one_lifetime": 0.399}}, "density_of_states_at_the_chemical_potential_per_eV_and_atom_of_the_conductor": 0.391, "the_bulk's_density_of_states": 0.276, "work_function_eV": 4.37, "excess_energy_eV_per_atom": 0.229, "excess_energy_per_nominal_surface_J_m2": 1.66}}, "agreement_on_the_conductance_per_area": {"[010]": {"range_across_methods_as_percent_of_their_mean": 3, "it_is": "below the bulk's in every method"}, "[100]": {"range_across_methods_as_percent_of_their_mean": 8, "it_is": "below the bulk's in every method"}}, "inside_the_film": {"about": "In r²SCAN. The shares of the conductance along [010] weigh each state by its projections on the atoms' spheres, which favour d orbitals.", "layers": 16, "spacings_of_the_top_layers_in_the_bulk_and_here_A": [[0.588, 0.436], [0.681, 0.638], [0.588, 0.499]], "percent_of_the_conductance_by_layer_from_the_top": [["Si", 5.0], ["Ni", 12.4], ["Ni", 10.5], ["Si", 2.2], ["Si", 1.9], ["Ni", 8.1], ["Ni", 7.9], ["Si", 1.9], ["Si", 1.9], ["Ni", 7.9], ["Ni", 8.1], ["Si", 1.9], ["Si", 2.2], ["Ni", 10.5], ["Ni", 12.4], ["Si", 5.0]]}, "structure_in_r²SCAN": {"repeat_A": [[3.3378, 0.0, 0.0], [0.0, 5.1166, 0.0]], "currents'_directions": {"[010]": [1.0, 0.0, 0.0], "[100]": [0.0, -1.0, 0.0]}, "atoms_A": [["Si", 4.172, -0.965, 7.721], ["Ni", 2.503, -2.449, 8.158], ["Ni", 2.503, 0.056, 8.795], ["Si", 4.172, -3.484, 9.294], ["Si", 2.503, -1.624, 10.302], ["Ni", 4.172, -0.029, 10.875], ["Ni", 4.172, -2.597, 11.542], ["Si", 2.503, -4.198, 12.136], ["Si", 4.172, -0.919, 13.064], ["Ni", 2.503, -2.519, 13.658], ["Ni", 2.503, 0.029, 14.325], ["Si", 4.172, -3.492, 14.898], ["Si", 2.503, -1.632, 15.906], ["Ni", 4.172, -0.056, 16.405], ["Ni", 4.172, -2.668, 17.042], ["Si", 2.503, -4.151, 17.479]]}, "run_times": ["r²SCAN relaxation of a bulk crystal, in VASP, 2 runs (8 atoms): 88 to 351 s each on 16 vCPUs (AMD EPYC).", "r²SCAN bands of a bulk crystal, in VASP (8 atoms): 718 s on 32 vCPUs (AMD EPYC).", "PBEsol relaxation of a bulk crystal, in VASP, which ended unfinished (8 atoms): 273 s on 16 vCPUs (AMD EPYC).", "PBEsol relaxation of a bulk crystal, in VASP (8 atoms): 122 s on 16 vCPUs (AMD EPYC).", "PBEsol bands of a bulk crystal, in VASP (8 atoms): 364 s on 32 vCPUs (AMD EPYC).", "RPBE relaxation of a bulk crystal, in VASP, which ended unfinished (8 atoms): 314 s on 16 vCPUs (AMD EPYC).", "RPBE relaxation of a bulk crystal, in VASP (8 atoms): 87 s on 16 vCPUs (AMD EPYC).", "RPBE bands of a bulk crystal, in VASP (8 atoms): 421 s on 32 vCPUs (AMD EPYC).", "PBEsol relaxation of a film, in VASP, 2 runs (16 atoms): 314 to 648 s each on 16 vCPUs (AMD EPYC, Intel Xeon).", "r²SCAN relaxation of a film, in VASP (16 atoms): 546 s on 16 vCPUs (Intel Xeon).", "r²SCAN single point of a film, in VASP, 2 runs (16 atoms): 642 to 831 s each on 16 vCPUs (AMD EPYC, Intel Xeon).", "r²SCAN bands of a film, in VASP (16 atoms): 8,992 s on 16 vCPUs (AMD EPYC).", "r²SCAN single point of a bulk crystal, in VASP (8 atoms): 356 s on 16 vCPUs (Intel Xeon).", "PBEsol bands of a film, in VASP (16 atoms): 4,766 s on 16 vCPUs (AMD EPYC).", "PBEsol single point of a bulk crystal, in VASP (8 atoms): 287 s on 16 vCPUs (Intel Xeon).", "RPBE bands of a film, in VASP (16 atoms): 3,750 s on 16 vCPUs (Intel Xeon).", "RPBE single point of a bulk crystal, in VASP (8 atoms): 151 s on 16 vCPUs (AMD EPYC)."]}